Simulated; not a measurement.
{"formula": "C24H16N8O12", "space_group": "P-1", "property": "Bader charges", "method": {"name": "r²SCAN+rVV10, with Bader's analysis of the density", "program": "our DFT code", "known_error": "In our tests on over 100 crystals, our DFT code's and VASP's mean charges of an element differed by 0.01 e in the median, and by about 0.3 e at most, in perchlorates, where our DFT code's match a calculation with all the electrons."}, "notes": ["Sites are numbered by element in the order of the structure's list, and are given only where an element's atoms differ by 0.05 e or more.", "A Bader charge is not an oxidation state: in a salt it's usually smaller, and in an alloy it also counts how the atoms share the space.", "Our own script averages the atoms' charges, and gives any maximum of the density on a bond between two like atoms of a non-metal or metalloid to those atoms."], "caution": "The crystal's structure or ground state is in some doubt; see the notes after the results.", "values": {"mean_charges_e": {"C": 0.32, "H": 0.2, "O": -0.73, "N": -0.26}, "charges_of_unlike_sites_e": {"C1": 0.54, "C2": 0.55, "C3": 0.25, "C4": 0.03, "C5": 0.24, "C6": 0.04, "C7": 0.0, "C8": 0.0, "C9": 0.03, "C10": 0.02, "C11": 0.35, "C12": 1.75, "H1": 0.13, "H2": 0.15, "H3": 0.12, "H4": 0.13, "H5": 0.17, "H6": 0.13, "H7": 0.63, "H8": 0.17, "O1": -0.47, "O2": -0.47, "O3": -0.46, "O4": -0.49, "O5": -1.24, "O6": -1.25, "N1": 0.4, "N2": -1.35, "N3": 0.38, "N4": -0.46}, "mean_basin_volumes_Å3": {"C": 9.4, "H": 5.2, "O": 16.8, "N": 10.1}}, "structure": {"cell": {"a": 4.567, "b": 9.459, "c": 14.615, "alpha": 106.88, "beta": 94.2, "gamma": 94.55}, "sites": [["C", "2i", 0.0066, 0.2375, 0.1726], ["C", "2i", 0.0539, 0.6692, 0.957], ["C", "2i", 0.071, 0.7123, 0.4491], ["C", "2i", 0.0823, 0.7741, 0.2761], ["C", "2i", 0.0871, 0.1515, 0.654], ["C", "2i", 0.0978, 0.18, 0.5665], ["C", "2i", 0.1415, 0.2391, 0.9939], ["C", "2i", 0.1975, 0.1394, 0.128], ["C", "2i", 0.2383, 0.6323, 0.3808], ["C", "2i", 0.2433, 0.6645, 0.2936], ["C", "2i", 0.2656, 0.141, 0.0367], ["C", "2i", 0.4287, 0.584, 0.2184], ["H", "2i", 0.0501, 0.7553, 0.7556], ["H", "2i", 0.0915, 0.8004, 0.2091], ["H", "2i", 0.1659, 0.5943, 0.9878], ["H", "2i", 0.2034, 0.2438, 0.9247], ["H", "2i", 0.2322, 0.1216, 0.5129], ["H", "2i", 0.2965, 0.0664, 0.1633], ["H", "2i", 0.3038, 0.5786, 0.8126], ["H", "2i", 0.3639, 0.5471, 0.3948], ["O", "2i", 0.1013, 0.2549, 0.4027], ["O", "2i", 0.245, 0.6008, 0.5603], ["O", "2i", 0.2645, 0.0188, 0.7519], ["O", "2i", 0.4143, 0.9758, 0.6099], ["O", "2i", 0.4399, 0.5181, 0.7573], ["O", "2i", 0.4485, 0.6175, 0.144], ["N", "2i", 0.0719, 0.6836, 0.5426], ["N", "2i", 0.116, 0.6698, 0.8692], ["N", "2i", 0.2673, 0.04, 0.6734], ["N", "2i", 0.4607, 0.0493, 0.9823]], "relaxed_in": "r²SCAN+rVV10", "starting_structure": "a measured one from the Crystallography Open Database"}, "ground_state": {"method": "r²SCAN+rVV10", "program": "our DFT code", "energy_above_hull_meV_per_atom": 454, "magnetic_order": "none"}, "notes_on_the_results": {"notes": ["The remaining notes are on the crystal's structure and ground state.", "Its volume ends 8% smaller than in the measured structure from which it began. The calculation leaves out thermal and zero-point expansion.", "In our tests on crystals of molecules, so narrow a gap in r²SCAN+rVV10 was typically 25 to 40% narrower than HSE06's, which may itself be too narrow."]}, "run_times": {"this_property": ["Our DFT code, r²SCAN+rVV10 single point with Bader charges (60 atoms, 96 k-points): 87 s on 16 vCPUs (Intel Xeon)."]}}